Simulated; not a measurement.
{"formula": "LaLuO3", "space_group": "Pnma", "property": "core-level binding energy in X-ray photoemission", "of": {"line": "O 1s"}, "method": {"name": "HSE06 without the valence electrons' spin–orbit coupling, with a core electron taken out of one atom in a supercell of 40 atoms, and the valence electrons relaxed (ΔSCF)", "program": "dft", "known_error": "In our tests without moments, this calculation in HSE06 missed 25 measured lines of B to Ti by 0.45 eV on average, mostly on the low side."}, "notes": ["The hole leaves the supercell charged. The DFT code adds 0.56 eV for its periodic images, with the electrons' permittivity of 4.2 to 4.5 that it gives in r²SCAN.", "Counted from the valence band's top, an energy tells as much of that top as of the atom's charge, and a spectrum that is counted from the Fermi level would lie higher.", "The sites of O are numbered as the structure lists them, and a value without a site is the mean over its atoms.", "The energies are the calculation's own, with no measured line to set their scale. In the supercell, the DFT code's search for a lower state of the electrons was off. Satellites, vibrations and surfaces are left out.", "The remaining notes are on the crystal's structure and ground state.", "The gap in r²SCAN is typically 20 to 30% too narrow, by our tests."], "structure": {"cell": {"a": 6.009, "b": 8.373, "c": 5.818}, "sites": [["La", "4c", 0.0491, 0.25, 0.4856], ["Lu", "4a", 0, 0, 0], ["O", "4c", 0.4498, 0.25, 0.62], ["O", "8d", 0.1963, 0.5637, 0.6947]], "relaxed_in": "r²SCAN", "starting_structure": "a calculated one from the Materials Project"}, "values": {"binding_energy_from_the_valence_band_top_eV": 526.07, "binding_energy_from_the_valence_band_top_by_site_eV": {"O1": 526.07, "O2": 526.07}, "counted_from": "the valence band's top"}, "ground_state": {"method": "r²SCAN", "program": "dft", "energy_above_hull_meV_per_atom": 0, "magnetic_order": "none"}, "notes_on_the_results": {"notes": ["The same calculation in plain r²SCAN gives a mean of 527.75 eV. Part of that difference is the core's own, and alike in all of the element's crystals."]}, "run_times": {"this_property": ["HSE06 single point (20 atoms, 16 k-points): 23 s on 16 vCPUs (AMD EPYC).", "r²SCAN DFPT permittivity and Born charges with their ground state (20 atoms, 36 k-points, further k-points of its own for the field's response): 15 s on 16 vCPUs (AMD EPYC).", "pydefect, image-charge correction: 2 s on 4 vCPUs (AMD EPYC).", "HSE06 ΔSCF core-level binding energy from a ground state and a spin-polarised core-hole run, 2 runs (40 atoms, 8 k-points): 18 to 22 min each on 16 vCPUs (AMD EPYC).", "r²SCAN single point (20 atoms, 16 k-points): 10 s on 4 vCPUs (AMD EPYC).", "r²SCAN ΔSCF core-level binding energy from a ground state and a spin-polarised core-hole run, 2 runs (40 atoms, 8 k-points): 29 s each on 16 vCPUs (AMD EPYC).", "Together these used 11 vCPU-hours."]}}